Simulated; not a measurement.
{"formula": "Si2(CN2)N2", "space_group": "Aea2", "property": "point defect", "of": {"defect": "interstitial Cr"}, "method": {"name": "DD-RSH-CAM supercell at one k-point, with the atoms relaxed from where r²SCAN left them after a search in PBEsol, and corrected for its size", "program": "VASP 6.6.1, with our DFT code for the band gap and the permittivities, and pydefect 0.10.1 for the correction", "known_error": "Only four levels of V to Ni in semiconductors were checked, which were 0.5 eV from measured ones on average and up to 1.2; those tests had no relaxation in the hybrid. This method failed a later check on impurities of many sorts, though it would have passed without the cases in Ge. It missed 6 of 24 measured levels, and we allowed at most a fifth. With each missed one put at a band edge, it was off by 19% of the gap on average, and a guess of mid-gap by 28%. That leaves out 82 more, which it hadn't settled or hadn't been run for. Of the 17 in hosts other than Ge it missed 3, and was off by 14%, against that guess's 25%."}, "notes": ["Charges from +4 to −4 were calculated, in a supercell of 84 atoms whose images lie 10.9 Å apart. There, at one mean-value k-point, away from Γ, VASP relaxed 76 defect structures with PBEsol, and then, with r²SCAN, the best at each charge that the defect held. A relaxation stops, often at its first step in the second functional, once it is predicted to gain under 4 meV more in the first or 8 meV in the second, and that gain is counted. One that runs out of steps may have up to 50 meV left. The size correction (after Kumagai and Oba) uses a static permittivity of 4.9 to 8.8 by axis.", "Only its likeliest places were calculated, so a lower one may have been missed. Only the nearest neighbours are listed, so longer bonds may be left out.", "The remaining notes are on the crystal's structure and ground state.", "The gap in r²SCAN is typically 20 to 30% too narrow, by our tests."], "caution": "Some of these results are doubtful; see the notes after them.", "structure": {"cell": {"a": 5.469, "b": 13.925, "c": 4.85}, "sites": [["Si", "8b", 0.0971, 0.2023, 0], ["C", "4a", 0, 0, 0.0489], ["N", "8b", 0.0286, 0.0856, 0.0551], ["N", "8b", 0.1257, 0.2281, 0.6543]], "relaxed_in": "r²SCAN", "starting_structure": "a calculated one from the Materials Project"}, "values": {"stable_charges": null, "transition_levels": null}, "ground_state": {"method": "r²SCAN", "program": "our DFT code", "energy_above_hull_meV_per_atom": 85, "magnetic_order": "none"}, "notes_on_the_results": {"notes": ["The defect's levels aren't settled, since at a charge of +4 a run didn't finish or didn't settle. The study goes on without counting those runs of the defect, so none of the numbers below is settled.", "VASP then relaxed the perfect cell and ten of the defect's structures in DD-RSH-CAM, on the same lattice. The perfect cell's atoms moved by up to 0.06 Å, which gained 0.23 eV, and the defect's structures were given the same moves beforehand. The valence-band top is the perfect cell's highest level, moved by r²SCAN's step from its k-point to the true top. The gap of 7.46 eV is DD-RSH-CAM's by our DFT code on r²SCAN's structure, plus the 0.02 eV by which relaxing widened it at the cell's k-point. DD-RSH-CAM's share of exact exchange falls from 100% at short range to 30% at long range, which is the inverse of the crystal's electronic permittivity, and is half way between at 0.4 Å.", "As the Fermi level rises through the gap, the defect's charge goes from +4 to +2, then +1, then 0, then −2, then −4. (+4/+2) lies 0.05 eV above the valence-band top and 7.41 eV below the conduction-band bottom. It takes more than one electron at once, but there the charge +3 lies 0.00 eV higher, so near that a negative U isn't shown. (+2/+1) lies 4.04 eV above the valence-band top and 3.42 eV below the conduction-band bottom. (+1/0) lies 4.80 eV above the valence-band top and 2.66 eV below the conduction-band bottom. (0/−2) lies 5.44 eV above the valence-band top and 2.02 eV below the conduction-band bottom. It takes more than one electron at once, but there the charge −1 lies 0.07 eV higher, so near that a negative U isn't shown. (−2/−4) lies 6.82 eV above the valence-band top and 0.64 eV below the conduction-band bottom. It takes more than one electron at once, but there the charge −3 lies 0.00 eV higher, so near that a negative U isn't shown.", "Counting from the valence-band top, the study from r²SCAN's energies, in HSE06's gap of 5.8 eV, has (+2/+1) at 2.42 eV; (+1/0) at 2.90 eV; (0/−1) at 3.80 eV; (−1/−2) at 4.53 eV; (−2/−3) at 5.51 eV; (−3/−4) at 5.75 eV. That puts (+2/+1) 3.35 eV, (+1/0) 2.87 eV, (0/−1) 1.98 eV, (−1/−2) 1.24 eV, (−2/−3) 0.26 eV and (−3/−4) 0.02 eV below HSE06's conduction-band bottom.", "At a charge of +4, with four unpaired electrons and 67% of the atoms' spin on one Cr, it has 5 N at 2.02 to 2.19 Å. At a charge of +2, with four unpaired electrons and 96% of the atoms' spin on one Cr, it has 5 N at 2.14 to 2.33 Å. At a charge of +1, with three unpaired electrons and 86% of the atoms' spin on one Cr, it has 5 N at 2.08 to 2.39 Å and 1 C at 2.19 Å. At a charge of 0, with two unpaired electrons and 77% of the atoms' spin on one Cr, it has 5 N at 2.11 to 2.48 Å and 2 C at 2.17 Å. At a charge of −2, with two unpaired electrons and 79% of the atoms' spin on one Cr, it has 3 C at 2.03 Å and 3 N at 2.10 to 2.18 Å.", "The defect's own relaxation in DD-RSH-CAM gained 0.49 eV at +4, 0.16 eV at +3, 0.17 eV at +2, 0.28 eV at +1, 0.37 eV at 0, 0.53 eV at −1, 0.22 eV at −2, 0.42 eV at −3 and 0.34 eV at −4.", "At a charge of +1 the defect can capture a hole from the valence-band top, which frees 4.04 eV. Its luminescence isn't settled, since its levels aren't, so these numbers are only for information. The atoms then move, by 2.1 amu^½ Å in mass-weighted distance, and give 2.32 eV to phonons, so the emission peaks at 1.73 eV. Of that relaxation, 0.26 eV is the correction for the cell's size, mostly for the ions' polarisation beyond it. The motion and its forces are only those within the cell. By the forces that set off that motion, the phonons' mean energy is 94 meV, and so the Huang–Rhys factor is 25. That makes the band 1.10 eV wide at half its height in the cold, and 1.13 eV at 300 K. The two states' parabolas cross 0.32 eV up, which is the classical barrier to capture without light. Any error in DD-RSH-CAM's gap passes into these energies.", "At a charge of +4 at least one starting structure didn't settle, or rearranged the whole cell, and is left out. Where Cr has a partly filled d or f shell, its levels are less sure, since its starting structures and spins come from semilocal functionals, and a hybrid too can misplace such a shell. That near the valence-band top, and at so high a charge, (+4/+2) may not lie in the gap at all, given the error of the correction for the cell's size.", "No functional gave this defect settled charges or levels, so there are none to compare.", "Across a series of dopants between the atoms in this crystal, r²SCAN and HSE06 agree on the trend of the levels that both give as values. Among 5 dopants, 22 pairs of those levels have the same charges and lie at least 5% of the gap apart in some functional, and both put 22 of these pairs in the same order. That leaves out any level that one of them doesn't settle, on which they may agree less. DD-RSH-CAM has too few of those levels to be compared."]}, "run_times": {"this_property": ["Our DFT code, r²SCAN DFPT permittivity and Born charges with their ground state (14 atoms, 75 k-points, further k-points of its own for the field's response): 8 s on 16 vCPUs (AMD EPYC).", "Our DFT code, RPA@r²SCAN dielectric matrix at one q-point with its ground state (14 atoms, 6 k-points, 770 empty bands, 150 eV screening cutoff): 28 s on 16 vCPUs (AMD EPYC).", "Our DFT code, DD-RSH-CAM single point (14 atoms, 36 k-points): 24 s on 16 vCPUs (AMD EPYC).", "Our DFT code, DD-RSH-CAM's screened stand-in single point with band energies (14 atoms, 36 k-points, bands at 5 k-points): 42 s on 16 vCPUs (AMD EPYC).", "Our DFT code, r²SCAN single point (14 atoms, 75 k-points): 8 s on 4 vCPUs (AMD EPYC).", "Our DFT code, HSE06 single point with band energies (14 atoms, 36 k-points, bands at 5 k-points): 26 s on 16 vCPUs (AMD EPYC).", "Our DFT code, r²SCAN single point with band energies (14 atoms, 144 k-points, bands at 4 k-points): 12 s on 4 vCPUs (AMD EPYC).", "Our DFT code, r²SCAN DFPT Γ-point phonons, permittivity and Born charges with their ground state (14 atoms, 75 k-points, further k-points of its own for the field's response): 12 s on 16 vCPUs (AMD EPYC).", "pydefect, finite-size charge corrections, 88 runs: 1 to 5 s each on 4 vCPUs, summing to 3.8 min.", "Its runs, timed or not, include those on the perfect crystal, and the semilocal search for the defect's structures."]}}